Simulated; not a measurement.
{"formula": "Ta3V2Ga3", "space_group": "P6_3/mcm", "property": "relaxed structure and formation energy", "method": {"name": "r²SCAN", "program": "dft", "known_error": "On magnetic metals in our tests, it missed measured formation enthalpies by 0.08 eV per atom and volumes by 2% on average. Its competing phases and elements may have used any of our builds. Put on one zero, their energies agreed within 0.13 meV per atom in nine of ten, but about one magnetic run in fifty ended in another state."}, "notes": ["A learned potential took the relaxation's first steps, and DFT finished it. No distortion of lower symmetry was looked for, except any that an order of spins or orbitals brings, so the crystal may be unstable against one.", "The values with spin–orbit coupling rest on a further run, with no atom moved and the spins started along c. All the others leave it out.", "The hull is built from a list of measured and predicted phases of these elements, in the same method. Most of those were relaxed by a learned potential and then loosely by DFT, which in a few left the potential's cell as it was.", "In our tests the cohesive energies of 22 transition metals missed by 0.4 eV per atom on average, and a compound carries its elements' errors in proportion.", "The states at the Fermi level are averaged over about 0.1 eV.", "The formation energy is relative to bcc Ta, bcc V and α-Ga.", "Our list of phases has no other structure of this formula, so none was compared."], "caution": "Some of these results are doubtful; see the notes after them.", "structure": {"cell": {"a": 7.549, "c": 5.038}, "sites": [["Ta", "6g", 0.2338, 0, 0.25], ["V", "4d", "1/3", "2/3", 0], ["Ga", "6g", 0.5928, 0, 0.25]], "relaxed_in": "r²SCAN", "before_relaxation": {"source": "a guess, made by putting other elements into another crystal's structure, and relaxing or resizing it with learned potentials", "space_group": "P6_3/mcm", "cell": {"a": 7.523, "c": 5.021}, "sites": [["Ta", "6g", 0.2356, 0, 0.25], ["V", "4d", "1/3", "2/3", 0], ["Ga", "6g", 0.5918, 0, 0.25]]}}, "values": {"formation_energy_eV_per_atom": -0.333, "energy_above_hull_meV_per_atom": 2, "cohesive_energy_eV_per_atom": 5.55, "band_gap_eV": 0.0, "states_at_fermi_level_per_eV_per_atom": 0.45, "unenhanced_sommerfeld_coefficient_mJ_per_K2_per_mol_of_atoms": 1.07, "density_g_per_cm3": 11.41, "volume_Å3_per_atom": 15.54, "magnetic_order": "antiferromagnetic", "kind_of_order_is_decided_in_this_method": true, "net_moment_μB_per_formula_unit": 0.0, "formation_energy_with_spin_orbit_eV_per_atom": -0.339, "band_gap_with_spin_orbit_eV": 0.0, "states_at_fermi_level_with_spin_orbit_per_eV_per_atom": 0.46, "dimensions_of_bonding": 3, "is_polar": false, "nearest_neighbours_Å": {"V–V": 2.52, "V–Ga": 2.61, "Ta–Ga": 2.67}, "neighbours": {"Ta": "5 Ga (2 at 2.67, 1 at 2.71 and 2 at 2.84 Å), 6 Ta (2 at 3.06 and 4 at 3.08 Å) and 4 V at 3.22 Å", "V": "2 V at 2.52 Å, 6 Ga at 2.61 Å and 6 Ta at 3.22 Å", "Ga": "4 V at 2.61 Å, 5 Ta (2 at 2.67, 1 at 2.71 and 2 at 2.84 Å) and 2 Ga at 2.88 Å"}, "lowest_mixture_of_other_formulas": [{"formula": "Ta3Ga2", "space_group": "P4/mbm", "share_of_atoms": 0.625, "formation_energy_eV_per_atom": -0.364, "structure_is_from": "the Materials Project"}, {"formula": "V3Ga", "space_group": "Fm-3m", "share_of_atoms": 0.25, "formation_energy_eV_per_atom": -0.278, "structure_is_from": "our own calculations"}, {"formula": "VGa", "space_group": "P4/mmm", "share_of_atoms": 0.125, "formation_energy_eV_per_atom": -0.301, "structure_is_by_analogy": true}], "energy_above_that_mixture_meV_per_atom": 2}, "notes_on_the_results": {"notes": ["The relaxed crystal is itself among the listed phases, one built by analogy with a form of Hf₃Nb₂Ga₃.", "Only some starts reach its moments, and DFT often gives such a metal moments that the real one lacks, so this one's may not be real."]}, "run_times": {"relaxation_and_ground_state": ["The learned potential PET-OMat, first guess at the structure, which DFT may not use (16 atoms): 11 s on 4 vCPUs (AMD EPYC).", "r²SCAN single point, 12 runs (16 atoms): from 11 s (175 k-points, light settings) to 30 s (175 k-points, spin-polarised, light settings) on 4 vCPUs (AMD EPYC), summing to 4.2 min.", "r²SCAN single point, 11 runs (spin-polarised): from 10 s (16 atoms, 175 k-points, light settings) to 71 s (32 atoms, 144 k-points, light settings) on 16 vCPUs (AMD EPYC), summing to 7.0 min.", "r²SCAN relaxation, 3 runs (16 atoms, 200 k-points, 5 steps): from 10 s to 14 s (spin-polarised) on 16 vCPUs (AMD EPYC), summing to 35 s.", "r²SCAN single point with band energies (16 atoms, 490 k-points, bands at 144 k-points, spin-polarised): 46 s on 16 vCPUs (AMD EPYC).", "r²SCAN single point with density of states (16 atoms, 96 k-points, 768-point k-mesh for the density of states, spin-polarised): 21 s on 16 vCPUs (AMD EPYC).", "r²SCAN+SOC single point with density of states (16 atoms, 96 k-points, 768-point k-mesh for the density of states): 44 s on 16 vCPUs (AMD EPYC).", "Together these used 2.8 vCPU-hours."]}}